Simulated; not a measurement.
{"formula": "TiTa2Ir", "space_group": "P4_2/mmc", "property": "Mössbauer parameters", "of": {"nucleus": "193Ir"}, "method": {"name": "r²SCAN", "program": "dft", "known_error": "These runs use the DFT code's usual PAW data, as the ground state did."}, "notes": ["The hyperfine field rests on the calculated magnetic order, leaves out its orbital and dipolar parts, which can be as large, and isn't given as a value. It has hardly been tested at this nucleus, and may be several times off.", "Spin–orbit coupling is left out, which can move the gradients at and beside Ta and Ir. In our tests it moved some heavy elements' by next to nothing, and Bi's in Bi₂Se₃ by over half.", "The gradients are those of the magnetic state, whose order, uneven filling of the orbitals or slight distortion can give a site a gradient or an asymmetry that the structure's symmetry forbids."], "caution": "The crystal's structure or ground state is in some doubt; see the notes after the results.", "structure": {"cell": {"a": 5.106, "c": 5.08}, "sites": [["Ti", "2e", 0, 0, 0.25], ["Ta", "4k", 0.2505, 0.5, 0.5], ["Ir", "2c", 0, 0.5, 0]], "relaxed_in": "r²SCAN", "starting_structure": "a calculated one from the Open Quantum Materials Database"}, "values": {"sites": {"Ir": {"isomer_shift_mm_per_s": 1.6, "quadrupole_splitting_mm_per_s": -1.27, "Vzz_1e21_V_per_m2": -7.51, "asymmetry": 0.79, "Vzz_axis": "at right angles to c", "contact_hyperfine_field_T": null}}}, "ground_state": {"method": "r²SCAN", "program": "dft", "energy_above_hull_meV_per_atom": 1, "magnetic_order": "antiferromagnetic", "kind_of_order_is_decided_in_this_method": false}, "notes_on_the_results": {"notes": ["The parameters are for atoms at rest. Velocities are for the γ ray of 73 keV. The splitting has the sign of eQVzz, for the ground level's tabulated quadrupole moment Q of +751 mb (Stone, IAEA, INDC(NDS)-0833, 2021).", "At Ir the calculation gives a contact hyperfine field of zero.", "By Löwdin's projections in the DFT code, Ir's d orbitals hold 7.84 electrons, and dxy + dx²−y² − (dxz + dyz)/2 − dz² is −0.01, with z along the axis of Vzz. These counts move charge from anions to cations, so they compare only between sites with like neighbours, and to about 0.03 electron. A positive imbalance makes Vzz more positive, but uneven p orbitals, which aren't counted, often outweigh it.", "The isomer shift is against Ir metal, from the density at the nucleus by a straight line that is fitted to the measured shifts of 7 sites. So few sites make the known error itself unsure, and five of them are complex ions, which we calculated in salts of our own choice.", "The remaining notes are on the crystal's structure and ground state.", "The magnetic order is undecided, since the lowest states are too close to rank with confidence. DFT often gives a metal weak moments that the real one lacks, so this one's may not be real."]}, "run_times": {"this_property": ["r²SCAN single point with electric field gradients (16 atoms, 700 k-points, spin-polarised): 40 s on 16 vCPUs (AMD EPYC).", "r²SCAN single point with electric field gradients on a coarser k-mesh as a check (16 atoms, 320 k-points, spin-polarised): 2.0 min on 4 vCPUs (Intel Xeon).", "r²SCAN single point (16 atoms, 384 k-points, spin-polarised): 26 s on 16 vCPUs (AMD EPYC).", "Together these used 25 vCPU-minutes."]}}